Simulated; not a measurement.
{"formula": "VBO4", "space_group": "P-1", "property": "effective masses", "method": {"name": "r²SCAN without spin–orbit coupling or phonons, as the bare bands' conductivity masses, averaged over each edge's carriers at 300 K", "program": "The DFT code and BoltzTraP2 26.3.1"}, "notes": ["A carrier's mass is the harmonic mean over directions.", "The distance to the next band is the least at one k-point, among the states within 0.1 eV of the edge.", "A density-of-states mass gives the effective density of states at 300 K, and can lie under the conductivity mass where a band isn't parabolic.", "Values are capped at 50 mₑ. A heavier mass is only rough, and the interpolation's noise can make it far too light.", "Coordinates of k are in the reciprocal axes of the conventional cell.", "The remaining notes are on the crystal's structure and ground state.", "In our tests on thirteen oxides of pentavalent V, the gap in r²SCAN was from 13% narrower than the measured one to 30% wider, and more often wider."], "caution": "Some of these results are doubtful; see the notes after them.", "structure": {"cell": {"a": 7.872, "b": 7.894, "c": 8.219, "alpha": 106.56, "beta": 116.89, "gamma": 93.32}, "sites": [["V", "2i", -0.0034, 0.3497, 0.2343], ["V", "2i", 0.3087, 0.1876, 0.9009], ["V", "2i", 0.4314, 0.7805, 0.5337], ["B", "2i", 0.0041, 0.7424, 0.4332], ["B", "2i", 0.3165, 0.9262, 0.1031], ["B", "2i", 0.3927, 0.4595, 0.2462], ["O", "2i", -0.0088, 0.2354, 0.3808], ["O", "2i", 0.0614, 0.4512, 0.6879], ["O", "2i", 0.1317, 0.1604, 0.6702], ["O", "2i", 0.1594, 0.7671, 0.0117], ["O", "2i", 0.2003, 0.8115, 0.4696], ["O", "2i", 0.2238, 0.4027, 0.2663], ["O", "2i", 0.2391, 0.0522, 0.9975], ["O", "2i", 0.344, 0.4076, 0.0447], ["O", "2i", 0.387, 0.0221, 0.3112], ["O", "2i", 0.4676, 0.6535, 0.3469], ["O", "2i", 0.4587, 0.6436, 0.6649], ["O", "2i", 0.4808, 0.867, 0.0823]], "relaxed_in": "r²SCAN", "starting_structure": "a calculated one from the Alexandria database"}, "values": {"electron_mass_mₑ": 12, "electron_masses_by_direction_mₑ": {"at 9° from a": 5.9, "at 6° from b": 18, "at 3° from the normal to the ab plane": "over 50"}, "electron_density_of_states_mass_mₑ": 10, "effective_density_of_conduction_states_at_300_K_per_cm3": 8.4e+20, "conduction_bottom_at": "zone-boundary point k = (0, 0.5, −0.5)", "distance_to_the_next_conduction_band_eV": 0.03, "hole_mass_mₑ": 6.0, "hole_masses_by_direction_mₑ": {"at 7° from a": 2.9, "at 13° from [01−1]": 11, "at 19° from [011]": 16}, "hole_density_of_states_mass_mₑ": 5.3, "effective_density_of_valence_states_at_300_K_per_cm3": 3e+20, "valence_top_at": "Γ", "distance_to_the_next_valence_band_eV": 0.04}, "ground_state": {"method": "r²SCAN", "program": "dft", "energy_above_hull_meV_per_atom": 47, "magnetic_order": "none"}, "notes_on_the_results": {"notes": ["Electrons, whose edge lies at the zone-boundary point k = (0, 0.5, −0.5): 5.90 mₑ at 9° from a, 17.9 at 6° from b and 53 at 3° from the normal to the ab plane, with a harmonic mean of 12.3. Their density-of-states mass, with all bands and valleys, is 10.4 mₑ. At the edge's own wavevector, the next band lies 0.17 eV higher. Among the states within 0.1 eV of the edge, that vertical distance falls to about 0.03 eV.", "The remaining notes are on the crystal's structure and ground state.", "Another structure of this formula, one from the Materials Project in space group I-4, lies 30 meV per atom below the crystal."], "on_the_method": {"known_error": "We have no test on bands as narrow as its electrons' and holes', whose masses depend strongly on the functional, and whose real carriers often hop as small polarons."}}, "run_times": {"this_property": ["r²SCAN single point with band energies, 4 runs (36 atoms, 3×3×3 k-mesh): from 31 s (bands at 76 k-points) to 77 s (bands at 320 k-points) on 16 vCPUs (Intel Xeon), summing to 3.9 min.", "BoltzTraP2, band interpolation and Boltzmann transport (36 atoms, 15 bands, 339 irreducible k-points): 5 s on 4 vCPUs (AMD EPYC).", "Together these used 63 vCPU-minutes."]}}